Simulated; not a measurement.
{"title": "A matched pair for the selective deposition of Mo: MoO₂Cl₂, with SiMe₃(NMe₂) as the inhibitor, on NH-covered TaN and on HfO₂", "precursor": "MoO₂Cl₂ [dichlorodioxomolybdenum]", "inhibitor": "SiMe₃(NMe₂) [(dimethylamino)trimethylsilane]", "co-reactant": "H₂ [hydrogen]", "series": ["Selective deposition: MoO₂Cl₂ [dichlorodioxomolybdenum], after SiMe₃(NMe₂) [(dimethylamino)trimethylsilane], on two surfaces. The first is each member in turn, and the second is amorphous HfO₂ with 6.7 OH per nm²"], "method": "Plane-wave PAW DFT, on periodic slabs. Learned potentials quenched any glass and proposed the poses and paths, and r²SCAN+rVV10 refined the lowest, so it gives the structures, bond lengths and charges. The other functionals' energies are single points on those structures, with hybrids only where the slab has a gap. A lower pose or path may exist, and only a few sorts of first reaction were searched. On a layer those were up to three sorts at what is left of the surface, and one attack on the inhibitor.", "known_errors": "Such calculations failed our test of whether they predict a measured selectivity. A kinetic rule, which we fixed beforehand, turned their energies into a call of growth on one surface, on the other, or with no selectivity. It was right for 22 of 50 published cases (44%), where always saying “no selectivity” is right for 25. Of the 25 selective cases it got 6 and had 3 backwards, and it called 9 of the other 25 selective. Where all the functionals agreed it was right for 19 of 38. On 24 further cases it got 11, as does that same guess. This tests the slabs, the energies and that rule together, and says nothing of any one energy's accuracy. The simpler comparisons of rates that are given here weren't tested themselves, and neither they nor the methods' agreement should be read as a forecast of whether or where a film grows. Each surface is one small, ideal patch, which is taken to stay as it is. A rate is that of the most reactive site that was found, however scarce, so a face with few such sites can seem as reactive as one with many. Steps, grain boundaries, dirt, later reactions, the precursor's decomposition in the gas and the growth of nuclei are left out, so a ratio of first steps' rates isn't a film's selectivity. This method's transition states missed our check against measurements: r²SCAN+rVV10 put 18 of 19, mostly of small molecules on silicon and metals, lower against the gas than experiments do, and was off by 0.38 eV on average (76% of their mean size, or 3.7 decades in a rate at 250 °C), and rev-vdW-DF2 by 0.30 eV (59%). A second check judged r²SCAN+rVV10's mean errors by pass marks that we fixed beforehand. Its measurements are mostly of small molecules, and its desorptions mostly of weakly bound ones, near 200 K. The 55 free-energy barriers to desorption from metals were 22% off, mostly too high, which passes, but is no better than guessing one value for all (rev-vdW-DF2 was 30% off, mostly too low, and misses). Without Au and Ag r²SCAN+rVV10's error is 32%, which would miss. The 31 on bare oxides and graphite were 18% off, which passes (rev-vdW-DF2 was 29% off, and misses). The 20 prefactors of desorption were 1.5 decades off, mostly too high, which only just passes, but is no better than guessing one value for all. The 16 free-energy barriers to a first reaction on metals were 26% off, mostly too low, which misses (rev-vdW-DF2 was 26% off, mostly too low, and misses). The 14 free-energy barriers to a layer's decomposition on metals were 51% off, mostly too high, which misses, and is no better than guessing one value for all (rev-vdW-DF2 was 50% off, and misses). The worst was four times too high, in a perfect layer that left its fragments no free site, and 3 more layers gave no value. The 10 chances that a precursor reacts at a collision were 4.2 decades off, too high in 8, which misses, and is no better than guessing one value for all (rev-vdW-DF2 was 4.0 decades off, too high in 8, and misses). About half of those references are our estimates from the dose that saturates a face, whereas the calculation is for its best site. The 12 chances that H₂ or CH₄ reacts at a collision with a metal were 1.6 decades off, too high in 12, which passes (rev-vdW-DF2 was 1.0 decades off, too high in 10, and passes). The 43 full layers' densities were 27% off, which misses. On metals the outcome was right for 42 of 43 molecules that react on heating, and 18 of 27 that leave whole, which misses. Another 5 of its slowest cases hadn't ended. No rate was checked for a precursor of Mo, Ru or Hf, on a native oxide, or for any precursor on a layer.", "definitions": "Energies are electronic ones, in eV, with no zero-point term. A binding energy, a top and a reaction energy count from the surface and the molecule apart, and are negative where they lie lower. A reaction's top is its highest saddle, or what stands in for one, and its products may lie higher still. Its barrier is that top above the whole molecule's bound state, as it's given. No barrier was searched between that state and the gas or a path's start, so the desorption barrier is taken as the binding's size. A reaction's values are those of the site where its path was followed, and its product may lie lower at another. A table of the fastest reaction's rates takes each method's own fastest at each temperature. But on a layer each reaction's way in from the gas was followed too, and gives the top where it's the harder step. A layer's loss counts from the intact layer, with any co-reactant apart. It's that of one of the better-held molecules, so a weaker one may go sooner, and the last ones later. A method that has no value for it is given r²SCAN+rVV10's in the fates. Those and the uptakes are a freshly dosed layer's, before any co-reactant. A star marks what is bound to the surface, and ·H a molecule or ligand that has taken up a hydrogen.", "rates": {"about": "Rates are by transition-state theory, from each named method's energies on r²SCAN+rVV10's structures, with a value for each temperature. The spread is the range of the methods' logarithms. rev-vdW-DF2 and optB88-vdW are close kin, so their agreement shows little. Gases are ideal, with their translation, rigid rotation, symmetry number and spin. Calculated vibrations are r²SCAN+rVV10's harmonic ones, of the whole molecule and of the surface's light atoms that it engages. A small imaginary one counts as real, and any under 50 cm⁻¹ is raised to that. Vibrations from the clean face are r²SCAN+rVV10's harmonic ones for the same sort of state without the inhibitor, so they leave out any entropy that crowding takes. Estimated vibrations come from a rule of ours, which turns a gas's rigid motions into soft vibrations and is fitted to calculated ones, so their prefactors are only typical ones. On 919 calculated states, most of them outside that fit, it misses the free energy's thermal part by 12% on average (about 13-fold in a rate at 280 °C), and by far more with bulky ligands, so it's shifted to match a like calculated state where there is one. Every site is taken to cover 0.2 nm², to match the calculated one, to ignore its neighbours and to trap each molecule that strikes it while it's empty. Desorption follows from that by detailed balance. “At once” marks a constant over kT/h, about 10¹³ s⁻¹, where this theory fails and no spread is given. A reaction's rate is how fast an unreacted site is converted for good, if that were its only reaction. A product can fall back until its by-product leaves, or until a further step uses it up, which is assumed to take a second. Only the time that a site spends unreacted is counted, so a rate can exceed that step's. A layer's group that leaves as a molecule counts as lost only once it's in the gas. The rate includes the wait for a molecule, so it can't exceed the collisions, and methods that all reach that limit may still differ on the barrier. Tunnelling, other conformers and a weakly bound molecule's free gliding are left out, so the spread isn't the whole error. These are single steps on an ideal face, and not rates of growth.", "celsius": [250, 400, 550], "pressures_Pa": {"precursor": 10, "inhibitor": 100, "co-reactant": 100}}, "surfaces": {"NH-covered TaN": {"is": "θ-TaN(0001), with a full layer of NH in the places of the next N", "note": "θ-TaN has the structure of WC, and isn't the usual hexagonal phase, ε. Barrier films are mostly cubic or amorphous. The full, ordered layer is an idealised ending.", "work_function_eV": {"r²SCAN+rVV10": 2.92}}, "HfO₂": {"is": "amorphous HfO₂ with 6.7 OH per nm²", "note": "This is one patch of 1.2 nm² of one glass, whose sites differ from each other and from other patches'.", "slab's_band_edges_from_the_vacuum_eV": {"r²SCAN+rVV10": {"highest_filled": -5.69, "lowest_empty": -1.4}, "HSE06-D3(BJ)": {"highest_filled": -6.39, "lowest_empty": -1.07}}}}, "precursor_on_the_clean_surfaces": {"NH-covered TaN": {"cell": "0.89 nm², 108 atoms before the gas, 3×3 k-points and 540 eV", "doubts": ["Some of these results are doubtful; see the notes after them."], "whole_molecule": {"held_by": "its charge, as an ion, with 2 hydrogen bonds between its O and the face's H", "shortest_distances_Å": {"its O to the face's H": 2.19}, "bader_charge_of_the_bound_molecule_e": -0.51, "binding_energy_eV": {"r²SCAN+rVV10": -0.98, "rev-vdW-DF2": -0.67, "optB88-vdW": -0.82, "spread": "0.31 eV (32%)"}, "vibrations": "calculated", "desorption": {"log10_prefactor_per_second_at_400_C": 15.7, "log10_rate_constant_per_second": {"r²SCAN+rVV10": [7.5, 9.4, 10.5], "rev-vdW-DF2": [10.5, 11.7, 12.4], "optB88-vdW": [9.1, 10.6, 11.5], "spread": [3.0, 2.3, 1.9]}}}, "fastest_reaction_by_r²SCAN+rVV10_at_400_C": {"equation": "N–H* + MoO₂Cl₂ → N–MoO₂Cl* + HCl", "sort": "exchange of its Cl with the face's N–H", "lengths_at_its_top_Å": {"N–H, parting": 1.04, "H–Cl, forming": 2.24, "Mo–N, forming": 2.69}, "barrier_eV": {"r²SCAN+rVV10": 1.07, "rev-vdW-DF2": 0.95, "optB88-vdW": 0.98, "spread": "0.12 eV (11%)"}, "reaction_energy_with_the_by_product_in_the_gas_eV": {"r²SCAN+rVV10": -1.02, "rev-vdW-DF2": -0.83, "optB88-vdW": -0.91, "spread": "0.19 eV (19%)"}, "vibrations": "calculated and estimated", "log10_prefactor_per_second_at_400_C": 11.6}, "other_reactions": [{"equation": "N–H* + MoO₂Cl₂ → N–MoOCl₂(OH)*", "doubts": ["Some of these results are doubtful; see the notes after them."], "r²SCAN+rVV10": {"reaction_energy_eV": -1.59}, "notes_on_the_results": {"doubts": ["At 400 °C its product mostly falls back.", "Its reaction energy is that of a lower form of the product, to which no way was calculated."]}}], "notes_on_the_results": {"doubts": ["The bound molecule is an ion, with a Bader charge of -0.5 e and no bond to the face. Its periodic images repel it, so a lone one would bind more strongly."]}}, "HfO₂": {"cell": "1.19 nm², 105 atoms before the gas, 1×1 k-points and 540 eV", "doubts": ["Some of these results are doubtful; see the notes after them."], "whole_molecule": {"held_by": "2 bonds between its Mo and the face's O, 1 bond between its O and the face's Hf, 1 hydrogen bond between its Cl and the face's H and 1 hydrogen bond between its O and the face's H", "shortest_distances_Å": {"its Mo to the face's O": 2.07, "its O to the face's Hf": 2.21, "its Cl to the face's H": 2.14}, "its_most_stretched_bond": "Mo–Cl, by 9%", "bader_charge_of_the_bound_molecule_e": -0.22, "binding_energy_eV": {"r²SCAN+rVV10": -1.92, "rev-vdW-DF2": -1.5, "optB88-vdW": -1.7, "HSE06-D3(BJ)": -1.88, "ωB97M-V": -1.86, "spread": "0.42 eV (22%)"}, "vibrations": "calculated", "desorption": {"log10_prefactor_per_second_at_400_C": 18.1, "log10_rate_constant_per_second": {"r²SCAN+rVV10": [0.8, 4.7, 7.1], "rev-vdW-DF2": [4.8, 7.8, 9.7], "optB88-vdW": [3.0, 6.4, 8.5], "HSE06-D3(BJ)": [1.3, 5.0, 7.4], "ωB97M-V": [1.4, 5.1, 7.5], "spread": [4.0, 3.1, 2.6]}}}, "fastest_reaction_by_r²SCAN+rVV10_at_400_C": {"equation": "O–H* + MoO₂Cl₂ → O–MoO₂Cl* + HCl", "doubts": ["Some of these results are doubtful; see the notes after them."], "sort": "exchange of its Cl with the face's O–H", "lengths_at_its_top_Å": {"O–H, parting": 1.37, "H–Cl, forming": 1.44, "Mo–O, forming": 1.89}, "barrier_eV": {"r²SCAN+rVV10": 0.59, "rev-vdW-DF2": 0.48, "optB88-vdW": 0.54, "HSE06-D3(BJ)": 0.46, "ωB97M-V": 0.71, "spread": "0.25 eV (42%)"}, "reaction_energy_with_the_by_product_in_the_gas_eV": {"r²SCAN+rVV10": -1.02, "rev-vdW-DF2": -0.77, "optB88-vdW": -0.89, "HSE06-D3(BJ)": -1.1, "ωB97M-V": -1.01, "spread": "0.33 eV (32%)"}, "the_same_with_the_product_settled_to_a_lower_form_which_the_rates_do_not_use_eV": {"r²SCAN+rVV10": -1.22, "rev-vdW-DF2": -0.93, "optB88-vdW": -1.05, "HSE06-D3(BJ)": -1.31, "ωB97M-V": -1.21, "spread": "0.38 eV (31%)"}, "vibrations": "calculated", "log10_prefactor_per_second_at_400_C": 12.4, "notes_on_the_results": {"doubts": ["An approximate top stands in for its transition state, so its rate is rough.", "Its top is a saddle that a separate search of ours found, and wasn't converged again here."]}}, "other_reactions": [{"equation": "MoO₂Cl₂ → MoO₂Cl* + Cl*", "doubts": ["Some of these results are doubtful; see the notes after them."], "r²SCAN+rVV10": {"reaction_energy_eV": -1.87}, "notes_on_the_results": {"doubts": ["At 400 °C its product mostly falls back.", "One of its bonds parts where no saddle was located, so its saddle is that of another stage.", "Its saddle is very loose, or another motion's."]}}, {"equation": "O–H* + MoO₂Cl₂ → O–MoOCl₂(OH)*", "doubts": ["Some of these results are doubtful; see the notes after them."], "r²SCAN+rVV10": {"reaction_energy_eV": -1.96}, "notes_on_the_results": {"doubts": ["At 400 °C its product mostly falls back.", "Its reaction energy is that of a lower form of the product, to which no way was calculated."]}}], "notes_on_the_results": {"doubts": ["D3's coefficients for Mo switch near these structures, by a step of about 0.09 eV for each such atom, so HSE06-D3(BJ)'s values are less sure."]}}}, "inhibitor_on_the_clean_surfaces": {"NH-covered TaN": {"cell": "0.89 nm², 108 atoms before the gas, 3×3 k-points and 510 eV", "doubts": ["Some of these results are doubtful; see the notes after them."], "whole_molecule": {"held_by": "1 hydrogen bond between its N and the face's H", "shortest_distances_Å": {"its N to the face's H": 2.22}, "bader_charge_of_the_bound_molecule_e": 0.01, "binding_energy_eV": {"r²SCAN+rVV10": -0.67, "rev-vdW-DF2": -0.58, "optB88-vdW": -0.77, "spread": "0.19 eV (28%)"}, "vibrations": "calculated", "desorption": {"log10_prefactor_per_second_at_400_C": 17.2, "log10_rate_constant_per_second": {"r²SCAN+rVV10": [12.0, 13.1, "at once"], "rev-vdW-DF2": [12.9, "at once", "at once"], "optB88-vdW": [11.0, 12.4, "at once"], "spread": [1.9, null, null]}}}, "fastest_reaction_by_r²SCAN+rVV10_at_400_C": {"equation": "N–H* + SiMe₃(NMe₂) → N–SiMe₃* + HNMe₂", "sort": "exchange of its NMe₂ with the face's N–H", "lengths_at_its_top_Å": {"N–H, parting": 2.73, "H–N, forming": 1.02, "Si–N, forming": 1.94}, "barrier_eV": {"r²SCAN+rVV10": 2.78, "rev-vdW-DF2": 2.84, "optB88-vdW": 2.88, "spread": "0.10 eV (4%)"}, "top_eV": {"r²SCAN+rVV10": 2.1, "rev-vdW-DF2": 2.26, "optB88-vdW": 2.11, "spread": "0.16 eV (8%)"}, "reaction_energy_with_the_by_product_in_the_gas_eV": {"r²SCAN+rVV10": -0.33, "rev-vdW-DF2": -0.2, "optB88-vdW": -0.29, "spread": "0.13 eV (39%)"}, "desorption_barrier_of_the_by_product_eV": {"r²SCAN+rVV10": 0.46, "rev-vdW-DF2": 0.4, "optB88-vdW": 0.52, "spread": "0.12 eV (26%)"}, "vibrations": "calculated", "log10_prefactor_per_second_at_400_C": 9.5}, "log10_rate_of_the_fastest_reaction_per_site_per_second": {"r²SCAN+rVV10": [-24.6, -19.7, -16.5], "rev-vdW-DF2": [-26.1, -20.9, -17.5], "optB88-vdW": [-24.6, -19.7, -16.6], "spread": [1.5, 1.2, 1.0]}, "notes_on_the_results": {"doubts": ["The single point of the bound molecule has a force of 0.10 eV/Å, where the run that made its structure had 0.01. That run had no spin, and the single point has moments."]}}, "HfO₂": {"cell": "1.19 nm², 105 atoms before the gas, 1×1 k-points and 540 eV", "whole_molecule": {"held_by": "1 bond between its N and the face's Hf", "shortest_distances_Å": {"its N to the face's Hf": 2.73}, "its_most_stretched_bond": "Si–N, by 4%", "bader_charge_of_the_bound_molecule_e": 0.02, "binding_energy_eV": {"r²SCAN+rVV10": -1.17, "rev-vdW-DF2": -0.89, "optB88-vdW": -1.18, "HSE06-D3(BJ)": -1.27, "ωB97M-V": -1.31, "spread": "0.42 eV (36%)"}, "vibrations": "calculated", "desorption": {"log10_prefactor_per_second_at_400_C": 19.1, "log10_rate_constant_per_second": {"r²SCAN+rVV10": [9.3, 11.5, 12.9], "rev-vdW-DF2": [12.1, "at once", "at once"], "optB88-vdW": [9.3, 11.5, 12.8], "HSE06-D3(BJ)": [8.4, 10.8, 12.3], "ωB97M-V": [8.0, 10.5, 12.0], "spread": [4.1, null, null]}}}, "fastest_reaction_by_r²SCAN+rVV10_at_400_C": {"equation": "O–H* + SiMe₃(NMe₂) → O–SiMe₃* + HNMe₂", "sort": "exchange of its NMe₂ with the face's O–H", "lengths_at_its_top_Å": {"O–H, parting": 1.67, "H–N, forming": 1.04, "Si–O, forming": 1.85}, "barrier_eV": {"r²SCAN+rVV10": 0.76, "rev-vdW-DF2": 0.59, "optB88-vdW": 0.73, "HSE06-D3(BJ)": 0.84, "ωB97M-V": 0.98, "spread": "0.39 eV (51%)"}, "top_eV": {"r²SCAN+rVV10": -0.41, "rev-vdW-DF2": -0.29, "optB88-vdW": -0.45, "HSE06-D3(BJ)": -0.43, "ωB97M-V": -0.33, "spread": "0.16 eV (39%)"}, "reaction_energy_with_the_by_product_in_the_gas_eV": {"r²SCAN+rVV10": -0.96, "rev-vdW-DF2": -0.85, "optB88-vdW": -0.94, "HSE06-D3(BJ)": -1.02, "ωB97M-V": -0.95, "spread": "0.17 eV (18%)"}, "desorption_barrier_of_the_by_product_eV": {"r²SCAN+rVV10": 0.95, "rev-vdW-DF2": 0.84, "optB88-vdW": 1.01, "HSE06-D3(BJ)": 0.97, "ωB97M-V": 0.93, "spread": "0.17 eV (18%)"}, "vibrations": "calculated", "log10_prefactor_per_second_at_400_C": 11.7}, "log10_rate_of_the_fastest_reaction_per_site_per_second": {"r²SCAN+rVV10": [0.4, -0.3, -0.6], "rev-vdW-DF2": [-0.8, -1.1, -1.4], "optB88-vdW": [0.7, 0.0, -0.4], "HSE06-D3(BJ)": [0.5, -0.1, -0.5], "ωB97M-V": [-0.4, -0.9, -1.1], "spread": [1.5, 1.1, 1.0]}, "other_reactions": [{"equation": "SiMe₃(NMe₂) → SiMe₃* + NMe₂*, with further changes of bonds", "doubts": ["Some of these results are doubtful; see the notes after them."], "r²SCAN+rVV10": {"top_eV": 0.26, "reaction_energy_eV": -1.41}, "notes_on_the_results": {"doubts": ["Bonds other than its own changed too, and the energies include that.", "Its reaction energy is that of a lower form of the product, to which no way was calculated."]}}]}}, "inhibitor_layers": {"NH-covered TaN": {"no_layer": "No layer was built, since by r²SCAN+rVV10 the whole molecule leaves within a second even at 100 °C, and no reaction that was found would leave a lasting product within an hour at 1 kPa and up to 400 °C."}, "HfO₂": {"height_Å": 3.5, "bonds_to_the_face": {"Si–O": {"for_each_molecule": 1.0, "mean_Å": 1.66}}, "share_of_the_face_hidden_from_above": 0.76, "widest_opening_from_above_Å": 3.5, "widest_opening_with_one_missing_Å": 5.1, "face's_protons_left_in_the_cell": {"O–H": 5}, "energy_of_adding_the_first_eV": {"r²SCAN+rVV10": -1.02, "rev-vdW-DF2": -0.89, "optB88-vdW": -1.01, "HSE06-D3(BJ)": -1.08, "ωB97M-V": -1.03, "spread": "0.19 eV (19%)"}, "loss_by_heat": {"equation": "C₃H₉OSi* + H* → C₃H₁₀OSi", "top_eV": {"r²SCAN+rVV10": 0.8, "rev-vdW-DF2": 0.73, "optB88-vdW": 0.74, "HSE06-D3(BJ)": 0.8, "ωB97M-V": 0.88, "spread": "0.15 eV (19%)"}, "note": "In r²SCAN+rVV10 its top is crossed far faster than this, and the rate is set by the escape of what leaves.", "reaction_energy_with_the_by_product_adsorbed_eV": {"r²SCAN+rVV10": 0.79, "rev-vdW-DF2": 0.72, "optB88-vdW": 0.72, "HSE06-D3(BJ)": 0.78, "ωB97M-V": 0.82, "spread": "0.10 eV (13%)"}, "reaction_energy_with_the_by_product_in_the_gas_eV": {"r²SCAN+rVV10": 2.28, "rev-vdW-DF2": 2.02, "optB88-vdW": 2.25, "HSE06-D3(BJ)": 2.31, "ωB97M-V": 2.36, "spread": "0.34 eV (15%)"}, "vibrations": "calculated", "log10_rate_per_molecule_per_second": {"r²SCAN+rVV10": [-2.8, 1.8, 4.7], "rev-vdW-DF2": [-0.3, 3.8, 6.3], "optB88-vdW": [2.0, 4.9], "HSE06-D3(BJ)": [-3.1, 1.6, 4.5], "ωB97M-V": [-3.6, 1.2, 4.2]}}, "loss_by_H₂": {"equation": "C₃H₉OSi* + H₂ → C₃H₁₀OSi + H*", "top_eV": {"r²SCAN+rVV10": 1.52, "rev-vdW-DF2": 1.53, "optB88-vdW": 1.58, "HSE06-D3(BJ)": 1.52, "ωB97M-V": 1.61, "spread": "0.09 eV (6%)"}, "reaction_energy_with_the_by_product_in_the_gas_eV": {"r²SCAN+rVV10": 2.01, "rev-vdW-DF2": 1.93, "optB88-vdW": 2.15, "HSE06-D3(BJ)": 1.98, "ωB97M-V": 1.98, "spread": "0.22 eV (11%)"}, "vibrations": "calculated", "log10_rate_per_molecule_per_second": {"r²SCAN+rVV10": [-12.2, -8.9, -6.7], "rev-vdW-DF2": [-12.3, -8.9, -6.8], "optB88-vdW": [-12.9, -9.3, -7.1], "HSE06-D3(BJ)": [-12.2, -8.8, -6.7], "ωB97M-V": [-13.1, -9.6, -7.3], "spread": [0.9, 0.8, 0.6]}}}}, "precursor_on_a_full_layer": {"HfO₂": {"note": "These take the layer as given, though r²SCAN+rVV10 doesn't show it to stay at 400 or 550 °C.", "cell": "1.19 nm², with 141 atoms in the slab and its layer, 1×1 k-points and a cutoff of 540 eV", "not_searched": ["The clean face's reaction O–H* + MoO₂Cl₂ → O–MoOCl₂(OH)* wasn't searched here."], "whole_molecule": {"held_by": "bonding of its Mo to the face's O and hydrogen bonding of its O to the face's H", "shortest_distances_Å": {"its O to the face's H": 1.75, "its Mo to the face's O": 2.07}, "height_of_its_Mo_above_the_undisturbed_layer's_highest_heavy_atom_Å": -3.2, "bader_charge_of_the_bound_molecule_e": -0.25, "binding_energy_eV": {"r²SCAN+rVV10": -1.19, "rev-vdW-DF2": -0.83, "optB88-vdW": -1.09, "HSE06-D3(BJ)": -1.43, "spread": "0.60 eV (50%)"}, "vibrations": "estimated", "desorption": {"log10_prefactor_per_second_at_400_C": 17.8, "log10_rate_constant_per_second": {"r²SCAN+rVV10": [6.8, 9.2, 10.8], "rev-vdW-DF2": [10.3, 12.0, 13.0], "optB88-vdW": [7.7, 10.0, 11.4], "HSE06-D3(BJ)": [4.5, 7.5, 9.4], "spread": [5.8, 4.5, 3.6]}}}, "fastest_reaction_by_r²SCAN+rVV10_at_400_C": {"equation": "O–H* + MoO₂Cl₂ → O–MoO₂Cl* + HCl", "doubts": ["Some of these results are doubtful; see the notes after them."], "sort": "exchange of its Cl with the face's O–H", "lengths_at_its_top_Å": {"O–H, parting": 2.22, "H–Cl, forming": 1.3, "Mo–O, forming": 1.89}, "barrier_eV": {"r²SCAN+rVV10": 0.88, "rev-vdW-DF2": 0.82, "optB88-vdW": 0.8, "HSE06-D3(BJ)": 0.85, "spread": "0.08 eV (9%)"}, "top_eV": {"rev-vdW-DF2": -0.01, "optB88-vdW": -0.29, "HSE06-D3(BJ)": -0.58}, "reaction_energy_with_the_by_product_in_the_gas_eV": {"r²SCAN+rVV10": -0.33, "rev-vdW-DF2": -0.16, "optB88-vdW": -0.36, "HSE06-D3(BJ)": -0.64, "spread": "0.48 eV (145%)"}, "vibrations": "calculated and from the clean face and estimated", "log10_prefactor_per_second_at_400_C": 13.2, "notes_on_the_results": {"doubts": ["Its saddle wasn't followed down to the reactants and the products.", "In the learned potential its products didn't keep the equation's bonds while they lay together on the surface, so only their energy apart is given.", "Other bonds changed too, or an inhibitor was pushed up, and the energies include that."]}}, "log10_rate_of_the_fastest_reaction_per_site_per_second": {"r²SCAN+rVV10": [2.2, 1.5, 1.2], "rev-vdW-DF2": [-0.8, -0.8, -0.7], "optB88-vdW": [1.9, 1.3, 1.0], "HSE06-D3(BJ)": [4.0, 3.4, 2.7], "spread": [4.8, 4.2, 3.4]}, "other_reactions": [{"equation": "MoO₂Cl₂ → MoO₂Cl* + Cl*", "doubts": ["Some of these results are doubtful; see the notes after them."], "r²SCAN+rVV10": {"top_eV": 0.03}, "notes_on_the_results": {"doubts": ["At 400 °C its product mostly falls back.", "Other bonds changed too, or an inhibitor was pushed up, and the energies include that."]}}, {"equation": "O–[C₃H₉Si]* + MoO₂Cl₂ → O–MoOCl₂(O[C₃H₉Si])*, where the inhibitor's group is in square brackets", "doubts": ["Some of these results are doubtful; see the notes after them."], "r²SCAN+rVV10": {"top_eV": 0.26}, "notes_on_the_results": {"doubts": ["At 400 °C its product mostly falls back.", "Its saddle wasn't followed down to the reactants and the products."]}}]}}, "precursor_on_a_layer_with_one_molecule_missing": {"HfO₂": {"note": "These take the layer as given, though r²SCAN+rVV10 doesn't show it to stay at 400 or 550 °C.", "cell": "1.19 nm², with 129 atoms in the slab and its layer, 1×1 k-points and a cutoff of 540 eV", "doubts": ["Some of these results are doubtful; see the notes after them."], "not_searched": ["The clean face's reaction O–H* + MoO₂Cl₂ → O–MoOCl₂(OH)* wasn't searched here."], "whole_molecule": {"held_by": "bonding of its Mo to the face's O, bonding of its O to the face's Hf and hydrogen bonding of its Cl to the face's H", "shortest_distances_Å": {"its Mo to the face's O": 2.08, "its O to the face's Hf": 2.37}, "height_of_its_Mo_above_the_undisturbed_layer's_highest_heavy_atom_Å": -3.4, "bader_charge_of_the_bound_molecule_e": -0.22, "binding_energy_eV": {"r²SCAN+rVV10": -1.61, "rev-vdW-DF2": -1.21, "optB88-vdW": -1.47, "HSE06-D3(BJ)": -1.74, "spread": "0.53 eV (33%)"}, "vibrations": "estimated", "desorption": {"log10_prefactor_per_second_at_400_C": 18.7, "log10_rate_constant_per_second": {"r²SCAN+rVV10": [3.4, 6.8, 9.0], "rev-vdW-DF2": [7.2, 9.8, 11.4], "optB88-vdW": [4.7, 7.8, 9.8], "HSE06-D3(BJ)": [2.1, 5.8, 8.1], "spread": [5.1, 4.0, 3.3]}}}, "fastest_reaction_by_r²SCAN+rVV10_at_400_C": {"equation": "O–H* + MoO₂Cl₂ → O–MoO₂Cl* + HCl", "sort": "exchange of its Cl with the face's O–H", "lengths_at_its_top_Å": {"O–H, parting": 1.11, "H–Cl, forming": 1.7, "Mo–O, forming": 1.92}, "barrier_eV": {"r²SCAN+rVV10": 0.75, "rev-vdW-DF2": 0.68, "optB88-vdW": 0.69, "HSE06-D3(BJ)": 0.73, "spread": "0.07 eV (9%)"}, "top_eV": {"r²SCAN+rVV10": -0.85, "rev-vdW-DF2": -0.54, "optB88-vdW": -0.78, "HSE06-D3(BJ)": -1.02, "spread": "0.48 eV (56%)"}, "reaction_energy_with_the_by_product_in_the_gas_eV": {"r²SCAN+rVV10": -0.74, "rev-vdW-DF2": -0.57, "optB88-vdW": -0.72, "HSE06-D3(BJ)": -0.94, "spread": "0.37 eV (50%)"}, "desorption_barrier_of_the_by_product_eV": {"r²SCAN+rVV10": 0.41, "rev-vdW-DF2": 0.37, "optB88-vdW": 0.47, "HSE06-D3(BJ)": 0.44, "spread": "0.10 eV (24%)"}, "vibrations": "calculated and from the clean face and estimated", "log10_prefactor_per_second_at_400_C": 13.2}, "log10_rate_of_the_fastest_reaction_per_site_per_second": {"r²SCAN+rVV10": [4.2, 4.1, 3.6], "rev-vdW-DF2": [3.6, 2.5, 1.8], "optB88-vdW": [4.2, 3.9, 3.2], "HSE06-D3(BJ)": [4.2, 4.2, 4.0], "spread": [0.6, 1.7, 2.2]}, "other_reactions": [{"equation": "MoO₂Cl₂ → MoO₂Cl* + Cl*", "doubts": ["Some of these results are doubtful; see the notes after them."], "notes_on_the_results": {"doubts": ["Its top is a constrained structure, and no saddle.", "At 400 °C its product mostly falls back.", "No top was located before its product, and none is given. A constrained structure beyond that product stands in for one in its rates, which would be about the same without it.", "Other bonds changed too, or an inhibitor was pushed up, and the energies include that."]}}, {"equation": "O–[C₃H₉Si]* + MoO₂Cl₂ → O–MoOCl₂(O[C₃H₉Si])*, where the inhibitor's group is in square brackets", "r²SCAN+rVV10": {"top_eV": 0.53, "reaction_energy_eV": -1.46}}], "notes_on_the_results": {"doubts": ["D3's coefficients for Mo switch near these structures, by a step of about 0.12 eV for each such atom, so HSE06-D3(BJ)'s values are less sure."]}}}, "comparison": {"about": "These are calculated steps on ideal slabs, and no forecast of whether or where a film grows, even where the methods agree. A rule that we built on such steps called 22 of 50 published cases of selective deposition rightly (44%), where always saying “no selectivity” gets 25. What follows comes from the same states as the rates above. The precursor's uptake is how often an empty site gains it for at least a second. Where the bound molecule stays that long, every collision is assumed to count, less any that a calculated saddle before that state turns back. Otherwise it's the collisions times the chance of its likeliest reaction that leaves its central atom there. It has a range where a product can fall back or carry that atom off, or where the whole molecule, if it ignored its neighbours, would fill most sites but leaves within a second, as the further step that uses that state up takes a second or no time. Where r²SCAN+rVV10 has a by-product leave within that second, its calculated exit is the further step, and gives no range. By our own criterion the inhibitor stays where a lone molecule takes the layer's form within 100 s at 100 Pa, and then can't return to the gas within a second. A form that loses an H to a metal, or an acidic one to a bare metallic nitride's N or a metal's adsorbed O (whose hop to the metal is assumed), stays instead unless it's over 0.2 eV uphill in free energy, with that H adsorbed or gone as H₂ at 0.1 Pa, and always where we lack the H's energy. The layer is then taken to be complete, unless heat removes one of its molecules, or takes one over the top of a scission on a metal (other than a β hydrogen's), within a second, which may only thin it, and the precursor then has no rate. Nor has it where a form that wouldn't last crosses such a top, or loses one of two fragments other than H, sooner than it returns to the gas. Otherwise, where no form stays the surface is taken to be clean, though a few molecules may still break there, and where only another form does, whose layer wasn't calculated, the precursor has no rate. A layer is full by our own cut-off on what a further molecule gains, and a missing molecule's site is as it was before the inhibitor came. Further bonds, cross-links and reactions of a molecule's leftover ligands are left out, and only a few sorts of loss were searched. A form that has given off a by-product is assumed not to return, though on a hydroxylated oxide it might, by taking a neighbouring OH's proton.", "the_inhibitor's_fate": {"NH-covered TaN": {"r²SCAN+rVV10": ["reacts too slowly to stay", "reacts too slowly to stay", "reacts too slowly to stay"], "rev-vdW-DF2": ["reacts too slowly to stay", "reacts too slowly to stay", "reacts too slowly to stay"], "optB88-vdW": ["reacts too slowly to stay", "reacts too slowly to stay", "reacts too slowly to stay"]}, "HfO₂": {"r²SCAN+rVV10": ["stays", "thins or decomposes", "thins or decomposes"], "rev-vdW-DF2": ["stays", "thins or decomposes", "thins or decomposes"], "optB88-vdW": ["stays", "thins or decomposes", "thins or decomposes"], "HSE06-D3(BJ)": ["stays", "thins or decomposes", "thins or decomposes"], "ωB97M-V": ["stays", "thins or decomposes", "thins or decomposes"]}}, "log10_of_the_precursor's_uptake_on_NH-covered TaN_over_that_on_HfO₂": {"without the inhibitor": {"r²SCAN+rVV10": [-4.3, "-5.6 to -4.2", "-5.3 to -4.1"], "rev-vdW-DF2": [-7.8, -7.0, -6.4], "optB88-vdW": [-6.7, -6.2, -5.8], "spread": [3.5, 2.8, 2.3]}}, "at_400_C": {"the inhibitor": "By r²SCAN+rVV10, on NH-covered TaN the inhibitor reacts too slowly to stay, and on HfO₂ it thins or decomposes. On HfO₂ heat removes a better-held molecule of the layer in about 10^-2 s (C₃H₉OSi* + H* → C₃H₁₀OSi, +2.3 eV). What that leaves can differ from the calculated gap.", "without the inhibitor": "By r²SCAN+rVV10, on NH-covered TaN the precursor is taken up by reacting (N–H* + MoO₂Cl₂ → N–MoO₂Cl* + HCl), at about 10^-1 s⁻¹, or at about 10^0 s⁻¹ if the product of another path (N–H* + MoO₂Cl₂ → N–MoOCl₂(OH)*), which can fall back, is used up at once. On HfO₂ the precursor is taken up by reacting (O–H* + MoO₂Cl₂ → O–MoO₂Cl* + HCl), at very roughly 10^4 s⁻¹. On HfO₂ the top is approximate, so the rate is rough. Its calculated uptake is at least tenfold faster on HfO₂ by all 3 methods."}}}